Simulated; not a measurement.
{"formula": "Na6PtF12", "space_group": "P-1", "property": "Bader charges", "method": {"name": "r²SCAN, with Bader's analysis of the density", "program": "our DFT code", "known_error": "In our tests on over 100 crystals, our DFT code's and VASP's mean charges of an element differed by 0.01 e in the median, and by about 0.3 e at most, in perchlorates, where our DFT code's match a calculation with all the electrons."}, "notes": ["Sites are numbered by element in the order of the structure's list, and are given only where an element's atoms differ by 0.05 e or more.", "A Bader charge is not an oxidation state: in a salt it's usually smaller, and in an alloy it also counts how the atoms share the space.", "Our own script averages the atoms' charges, and gives any maximum of the density on a bond between two like atoms of a non-metal or metalloid to those atoms.", "The values leave out spin–orbit coupling.", "The remaining notes are on the crystal's structure and ground state.", "Where the moments lie on non-metals, the gap in r²SCAN can be far narrower than a hybrid functional's.", "With spin–orbit coupling a gap in r²SCAN is usually too narrow, so it needn't be nearer the real one than the gap without.", "r²SCAN can choose the wrong magnetic order, or give one to a crystal that really has none."], "caution": "The crystal's structure or ground state is in some doubt; see the notes after the results.", "values": {"mean_charges_e": {"Na": 0.91, "Pt": 2.02, "F": -0.62}, "charges_of_unlike_sites_e": {"F1": -0.65, "F2": -0.64, "F3": -0.47, "F4": -0.64, "F5": -0.81, "F6": -0.52}, "mean_basin_volumes_Å3": {"Na": 8.3, "Pt": 12.6, "F": 16.0}}, "structure": {"cell": {"a": 6.372, "b": 6.442, "c": 6.531, "alpha": 102.28, "beta": 94.16, "gamma": 99.81}, "sites": [["Na", "2i", 0.1614, 0.284, 0.609], ["Na", "2i", 0.3055, 0.6022, 0.125], ["Na", "2i", 0.3836, 0.8289, 0.7054], ["Pt", "1a", 0, 0, 0], ["F", "2i", 0.0353, 0.9369, 0.7008], ["F", "2i", 0.046, 0.298, 0.9714], ["F", "2i", 0.128, 0.5589, 0.4364], ["F", "2i", 0.3013, 0.9881, 0.0522], ["F", "2i", 0.413, 0.5351, 0.8025], ["F", "2i", 0.4706, 0.1448, 0.5929]], "relaxed_in": "r²SCAN", "starting_structure": "a calculated one from the Alexandria database"}, "ground_state": {"method": "r²SCAN", "program": "our DFT code", "energy_above_hull_meV_per_atom": 33, "magnetic_order": "antiferromagnetic", "kind_of_order_is_decided_in_this_method": false}, "notes_on_the_results": {"notes": ["The remaining notes are on the crystal's structure and ground state.", "The crystal's relaxation began in space group R-3 with 19 atoms in the primitive cell, and didn't keep that symmetry.", "The magnetic order is undecided, since the lowest states are too close to rank with confidence.", "Against the structure on which the magnetic orders were first compared, the lowest one's relaxation strains the crystal by up to 5.6% and shifts atoms by up to 0.24 Å.", "The ground state's band edges weren't searched for again with spin–orbit coupling, so its gap with that may be too wide."]}, "run_times": {"this_property": ["Our DFT code, r²SCAN single point with Bader charges (38 atoms, 6×6×6 k-mesh, spin-polarised): 3.5 min on 16 vCPUs (Intel Xeon)."]}}